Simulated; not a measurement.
{"formula": "Ba2MnInS5", "space_group": "Cmc2_1", "property": "electric field gradients and quadrupole couplings", "method": {"name": "r²SCAN+rVV10", "program": "dft", "known_error": "In our tests on 74 crystals, none a known magnet or with a U, 83 quadrupole couplings lay typically 10% from the measured ones, but small ones can be far off, and in four salts with nearly degenerate d orbitals Fe's Mössbauer splittings were mostly 1.6 to 3 times too large."}, "notes": ["The gradients are for atoms at rest. Vzz is the tensor's principal value of largest size. A coupling is the size of eQVzz/h, for the isotope's tabulated quadrupole moment Q (Stone, IAEA, INDC(NDS)-0833, 2021). A site's number counts its element's sites in the structure's order.", "Spin–orbit coupling is left out, which can move the gradients at and beside In. In our tests it moved some heavy elements' by next to nothing, and Bi's in Bi₂Se₃ by over half.", "The gradients are those of the magnetic state, whose order, uneven filling of the orbitals or slight distortion can give a site a gradient or an asymmetry that the structure's symmetry forbids. Where it makes a site's atoms differ, the largest is given. An NQR line leaves out the hyperfine field of that order, which would split it.", "The remaining notes are on the crystal's structure and ground state.", "Without a U, the gap in r²SCAN+rVV10 of a compound with moments on an open d shell can be several times too narrow.", "r²SCAN+rVV10 can choose the wrong magnetic order, or give one to a crystal that really has none."], "caution": "Some of these results are doubtful; see the notes after them.", "values": {"sites": {"Ba1": {"Vzz_1e21_V_per_m2": 5.26, "asymmetry": 0.86, "isotope": "137Ba", "quadrupole_coupling_size_MHz": 30.0, "highest_NQR_line_MHz": 16.7}, "Ba2": {"Vzz_1e21_V_per_m2": 4.92, "asymmetry": 0.84, "isotope": "137Ba", "quadrupole_coupling_size_MHz": 28.1, "highest_NQR_line_MHz": 15.6}, "Mn": {"Vzz_1e21_V_per_m2": 9.17, "asymmetry": 0.35, "isotope": "55Mn", "quadrupole_coupling_size_MHz": 73.2, "highest_NQR_line_MHz": 21.4}, "In": {"Vzz_1e21_V_per_m2": 6.16, "asymmetry": 0.76, "Vzz_axis": "at 77° to its shortest bond (to S)", "isotope": "115In", "quadrupole_coupling_size_MHz": 115, "highest_NQR_line_MHz": 18.2}, "S1": {"Vzz_1e21_V_per_m2": 1.19, "asymmetry": 0.27, "isotope": "33S", "quadrupole_coupling_size_MHz": 2.0, "highest_NQR_line_MHz": 1.01}, "S2": {"Vzz_1e21_V_per_m2": 8.24, "asymmetry": 0.77, "isotope": "33S", "quadrupole_coupling_size_MHz": 13.8, "highest_NQR_line_MHz": 7.57}, "S3": {"Vzz_1e21_V_per_m2": 4.0, "asymmetry": 0.44, "isotope": "33S", "quadrupole_coupling_size_MHz": 6.71, "highest_NQR_line_MHz": 3.46}, "S4": {"Vzz_1e21_V_per_m2": 9.53, "asymmetry": 0.18, "isotope": "33S", "quadrupole_coupling_size_MHz": 16.0, "highest_NQR_line_MHz": 8.04}, "S5": {"Vzz_1e21_V_per_m2": 12.8, "asymmetry": 0.0, "isotope": "33S", "quadrupole_coupling_size_MHz": 21.6, "highest_NQR_line_MHz": 10.8}}}, "structure": {"cell": {"a": 4.128, "b": 17.627, "c": 12.388}, "sites": [["Ba", "4a", 0, 0.1237, 0], ["Ba", "4a", 0, 0.1251, 0.3666], ["Mn", "4a", 0, 0.4375, 0.2475], ["In", "4a", 0, 0.2061, 0.6683], ["S", "4a", 0, 0.039, 0.6703], ["S", "4a", 0, 0.3063, 0.036], ["S", "4a", 0, 0.3115, 0.3165], ["S", "4a", 0, 0.3466, 0.6825], ["S", "4a", 0, 0.4953, 0.4066]], "relaxed_in": "r²SCAN+rVV10", "starting_structure": "a calculated one from the Alexandria database"}, "ground_state": {"method": "r²SCAN+rVV10", "program": "dft", "energy_above_hull_meV_per_atom": 83, "magnetic_order": "antiferromagnetic"}, "notes_on_the_results": {"notes": ["By Löwdin's projections, In's p orbital along the axis of Vzz holds 0.51 electrons, and the two across it 0.54 each on average. These counts move charge from anions to cations, so they compare only between sites with like neighbours, and to about 0.03 electron. In our tests an imbalance of under 0.2 electron followed the gradient poorly.", "Where the asymmetry is near 1, Vzz's sign and axis say little."]}, "run_times": {"this_property": ["r²SCAN+rVV10 single point with electric field gradients (36 atoms, 48 k-points, spin-polarised): 83 s on 16 vCPUs (AMD EPYC).", "r²SCAN+rVV10 single point (36 atoms, 48 k-points, spin-polarised): 2.1 min on 16 vCPUs (AMD EPYC).", "Together these used 55 vCPU-minutes."]}}